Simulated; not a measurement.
{"formula": "SrCa8As6", "space_group": "R-3", "property": "point defect", "of": {"defect": "interstitial Sr"}, "method": {"name": "HSE06 supercell at one k-point, with the atoms held where r²SCAN+rVV10 left them after a search in PBEsol, and corrected for its size", "program": "VASP 6.6.1, with our DFT code for the band gap and the permittivities, and pydefect 0.10.1 for the correction"}, "notes": ["Charges from +2 to 0 were calculated, in a supercell of 60 atoms whose images lie 12.0 Å apart. There, at one mean-value k-point, away from Γ, VASP relaxed six defect structures with PBEsol, and then, with r²SCAN+rVV10, the best at each charge that the defect held. A relaxation stops, often at its first step in the second functional, once it is predicted to gain under 4 meV more in the first or 8 meV in the second, and that gain is counted. One that runs out of steps may have up to 50 meV left. The size correction (after Kumagai and Oba) uses a static permittivity of 12.7 to 16.7 by axis.", "Only its likeliest places were calculated, so a lower one may have been missed. Only the nearest neighbours are listed, so longer bonds may be left out.", "A shallow level's depth isn't the hybrid's own, since the model takes its mass and permittivity from the study in r²SCAN.", "The remaining notes are on the crystal's structure and ground state.", "The gap in r²SCAN+rVV10 is typically 20 to 30% too narrow, by our tests."], "caution": "Some of these results are doubtful; see the notes after them.", "values": {"host_band_gap_eV": 2.05, "stable_charges": [2, 1, 0], "further_charges_may_be_stable": true, "transition_levels": [{"charges": "+2/+1", "above_valence_band_eV": 1.81, "below_conduction_band_eV": 0.24, "kind": "shallow donor"}, {"charges": "+1/0", "above_valence_band_eV": 1.99, "below_conduction_band_eV": 0.06, "kind": "shallow donor"}]}, "structure": {"cell": {"a": 8.282, "c": 21.805}, "sites": [["Sr", "3a", 0, 0, 0], ["Ca", "6c", 0, 0, 0.333], ["Ca", "18f", 0.0006, 0.335, 0.7816], ["As", "18f", 0.0008, 0.3375, 0.9224]], "relaxed_in": "r²SCAN+rVV10", "starting_structure": "a calculated one from the Alexandria database"}, "ground_state": {"method": "r²SCAN+rVV10", "program": "our DFT code", "energy_above_hull_meV_per_atom": 20, "magnetic_order": "none"}, "notes_on_the_results": {"notes": ["VASP then ran HSE06 on two of the defect's structures and on the perfect cell, with the atoms held. Those are the states that were stable in r²SCAN or might become so, and the hybrid hasn't tested any other charge. The valence-band top is the perfect cell's highest level, moved by r²SCAN's step from its k-point to the true top, and the gap of 2.0 eV is HSE06's by our DFT code.", "As the Fermi level rises through the gap, the defect's charge goes from +2 to +1, then 0. (+2/+1) is shallow: no deeper state of its electron was found, and a hydrogen-like model with a calculated band mass of 0.85 free-electron masses binds it by roughly 0.24 eV. (+1/0) is shallow: no deeper state of its electron was found, and a hydrogen-like model with a calculated band mass of 0.85 free-electron masses binds it by roughly 0.059 eV. No negative state was found to be stable in the gap.", "Counting from the valence-band top, the study from r²SCAN+rVV10's energies, in the same gap, has (+2/+1) shallow, about 0.24 eV from the conduction-band bottom by a hydrogen-like model; (+1/0) shallow, about 0.059 eV from the conduction-band bottom by a hydrogen-like model.", "At a charge of +2, it has 6 As at 3.18 to 3.26 Å, 7 Ca at 3.25 to 3.63 Å and 1 Sr at 3.72 Å.", "In HSE06 some of the charge is in a band at a charge of +1, so that state is left out.", "No run was made at a negative charge, since the search stops where PBEsol shows no level of the defect's own for more electrons, so such a state isn't ruled out.", "These further numbers aren't settled. A state at a charge of +1 isn't counted, since some of the charge is in a band. If it is counted, then by HSE06's own states, at +2 and +1, (+2/+1) lies 0.29 eV below the conduction-band bottom. The energy of so spread an electron depends on the cell. At its one k-point, the perfect crystal's lowest empty level lies 0.16 eV above the conduction-band bottom, and the electron gains up to 0.08 eV by exchange with itself."], "on_the_method": {"known_error": "This sort of defect wasn't checked systematically, but donors' levels deeper than 0.1 eV were 0.3 eV from measured ones on average, and anion vacancies' 0.5 eV."}}, "run_times": {"this_property": ["Our DFT code, r²SCAN single point, 2 runs (15 atoms): 11 s (3×3×3 k-mesh) and 18 s (98 k-points) on 4 vCPUs (AMD EPYC).", "Our DFT code, r²SCAN single point with band energies, 2 runs (15 atoms, 3×3×3 k-mesh): 10 s (bands at 31 k-points) and 11 s (bands at 44 k-points) on 16 vCPUs (AMD EPYC).", "Our DFT code, r²SCAN single point with band energies (15 atoms, 3×3×3 k-mesh, bands at 7 k-points): 15 s on 4 vCPUs (AMD EPYC).", "Our DFT code, HSE06 single point with band energies (15 atoms, 3×3×3 k-mesh, bands at 4 k-points): 1.8 min on 16 vCPUs (AMD EPYC).", "Our DFT code, r²SCAN single point with band energies (15 atoms, 4×4×4 k-mesh, bands at 4 k-points): 9 s on 4 vCPUs (AMD EPYC).", "Our DFT code, r²SCAN DFPT Γ-point phonons, permittivity and Born charges with their ground state (15 atoms, 50 k-points, further k-points of its own for the field's response): 70 s on 16 vCPUs (Intel Xeon).", "pydefect, finite-size charge corrections, 7 runs: 2 s each on 4 vCPUs (AMD EPYC), summing to 14 s.", "Its runs, timed or not, include those on the perfect crystal, and the semilocal search for the defect's structures."]}}